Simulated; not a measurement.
{"formula": "Mg3Ag3Al2", "space_group": "Immm", "property": "relaxed structure and formation energy", "method": {"name": "r²SCAN", "program": "dft", "known_error": "On alloys and other crystals with few anions or none in our tests, it missed measured formation enthalpies by 0.05 eV per atom and volumes by 1.5% on average. Its competing phases and elements may have used any of our builds. Put on one zero, their energies agreed within 0.13 meV per atom in nine of ten, but about one magnetic run in fifty ended in another state."}, "notes": ["A learned potential took the relaxation's first steps, and DFT finished it. No distortion of lower symmetry was looked for, except any that an order of spins or orbitals brings, so the crystal may be unstable against one.", "The hull is built from a list of measured and predicted phases of these elements, in the same method. Most of those were relaxed by a learned potential and then loosely by DFT, which in a few left the potential's cell as it was.", "In our tests the cohesive energies of 22 transition metals missed by 0.4 eV per atom on average, and a compound carries its elements' errors in proportion.", "The states at the Fermi level are averaged over about 0.1 eV.", "A label such as Mg1 counts that element's sites, in the structure's order.", "The formation energy is relative to hcp Mg, fcc Ag and fcc Al.", "Our list of phases has no other structure of this formula, so none was compared."], "structure": {"cell": {"a": 3.23, "b": 4.715, "c": 18.62}, "sites": [["Mg", "2a", 0, 0, 0], ["Mg", "4j", 0.5, 0, 0.3757], ["Ag", "2c", 0.5, 0.5, 0], ["Ag", "4j", 0.5, 0, 0.1284], ["Al", "4i", 0, 0, 0.2441]], "relaxed_in": "r²SCAN", "before_relaxation": {"source": "a calculated one from the Alexandria database", "space_group": "Immm", "cell": {"a": 3.361, "b": 4.654, "c": 18.652}, "sites": [["Mg", "2a", 0, 0, 0], ["Mg", "4j", 0.5, 0, 0.376], ["Ag", "2c", 0.5, 0.5, 0], ["Ag", "4j", 0.5, 0, 0.1274], ["Al", "4i", 0, 0, 0.2434]]}}, "values": {"formation_energy_eV_per_atom": -0.102, "energy_above_hull_meV_per_atom": 65, "cohesive_energy_eV_per_atom": 2.72, "band_gap_eV": 0.0, "states_at_fermi_level_per_eV_per_atom": 0.27, "unenhanced_sommerfeld_coefficient_mJ_per_K2_per_mol_of_atoms": 0.65, "density_g_per_cm3": 5.28, "volume_Å3_per_atom": 17.72, "magnetic_order": "none", "dimensions_of_bonding": 3, "is_polar": false, "nearest_neighbours_Å": {"Ag–Al": 2.69, "Mg–Ag": 2.82}, "neighbours": {"Mg1": "8 Ag (4 at 2.86 and 4 at 2.88 Å) and 6 Mg (2 at 3.23 and 4 at 3.30 Å)", "Mg2": "6 Ag (2 at 2.82 and 4 at 2.86 Å), 4 Al (2 at 2.93 and 2 at 3.24 Å) and 4 Mg (2 at 3.23 and 2 at 3.30 Å)", "Ag1": "8 Mg (4 at 2.82 and 4 at 2.86 Å) and 6 Ag (2 at 3.23 and 4 at 3.36 Å)", "Ag2": "2 Al at 2.69 Å, 6 Mg (4 at 2.86 and 2 at 2.88 Å) and 4 Ag (2 at 3.23 and 2 at 3.36 Å) [2 more Al at 3.35 Å]", "Al": "2 Ag at 2.69 Å, 6 Al (4 at 2.87 and 2 at 3.23 Å) and 4 Mg (2 at 2.93 and 2 at 3.24 Å)"}, "lowest_mixture_of_other_formulas": [{"formula": "MgAgAl", "space_group": "Cmcm", "share_of_atoms": 0.75, "formation_energy_eV_per_atom": -0.153, "structure_is_from": "our own calculations"}, {"formula": "MgAg", "space_group": "Pm-3m", "share_of_atoms": 0.25, "formation_energy_eV_per_atom": -0.211, "structure_is_from": "the Materials Project"}], "energy_above_that_mixture_meV_per_atom": 65}, "notes_on_the_results": {"notes": ["No lower state came from starting with parallel spins."]}, "run_times": {"relaxation_and_ground_state": ["The learned potential PET-MAD, first guess at the structure, which DFT may not use (8 atoms): 10 s on 4 vCPUs (AMD EPYC).", "r²SCAN single point, 5 runs (8 atoms): from 9 s (64 k-points, spin-polarised) to 15 s (240 k-points, spin-polarised, light settings) on 4 vCPUs (AMD EPYC), summing to 58 s.", "r²SCAN relaxation, 2 runs (8 atoms, 7 steps): 10 s (336 k-points) and 22 s (640 k-points) on 16 vCPUs (AMD EPYC).", "r²SCAN single point with band energies (8 atoms, 336 k-points, bands at 286 k-points): 10 s on 16 vCPUs (AMD EPYC).", "Together these used 16 vCPU-minutes."]}}